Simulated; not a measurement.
{"formula": "RbLa2Ti2NbO10", "space_group": "P4mm", "property": "effective masses", "method": {"name": "r²SCAN without spin–orbit coupling or phonons, as the bare bands' conductivity masses, averaged over each edge's carriers at 300 K", "program": "The DFT code and BoltzTraP2 26.3.1", "known_error": "We have no test on bands as narrow as its holes', whose masses depend strongly on the functional, and whose real carriers often hop as small polarons, while in our tests the electrons' masses of 12 semiconductors were 8% off HSE06's."}, "notes": ["A carrier's mass is the harmonic mean over directions.", "The distance to the next band is the least at one k-point, among the states within 0.1 eV of the edge.", "Values are capped at 50 mₑ. A heavier mass is only rough, and the interpolation's noise can make it far too light.", "The remaining notes are on the crystal's structure and ground state.", "The gap in r²SCAN is typically 20 to 30% too narrow, by our tests."], "caution": "Some of these results are doubtful; see the notes after them.", "structure": {"cell": {"a": 3.85, "c": 15.32}, "sites": [["Rb", "1a", 0, 0, 0], ["La", "1a", 0, 0, 0.3294], ["La", "1a", 0, 0, 0.6155], ["Ti", "1b", 0.5, 0.5, 0.1942], ["Ti", "1b", 0.5, 0.5, 0.4827], ["Nb", "1b", 0.5, 0.5, 0.77], ["O", "1b", 0.5, 0.5, 0.0845], ["O", "1b", 0.5, 0.5, 0.3615], ["O", "1b", 0.5, 0.5, 0.6146], ["O", "1b", 0.5, 0.5, 0.8845], ["O", "2c", 0.5, 0, 0.2306], ["O", "2c", 0.5, 0, 0.4924], ["O", "2c", 0.5, 0, 0.7374]], "relaxed_in": "r²SCAN", "starting_structure": "a calculated one from the Materials Project"}, "values": {"electron_mass_mₑ": 0.63, "electron_masses_by_direction_mₑ": {"in the ab plane": 0.42, "along c": "over 50"}, "electron_density_of_states_mass_mₑ": 1.1, "effective_density_of_conduction_states_at_300_K_per_cm3": 2.9e+19, "conduction_bottom_at": "Z", "distance_to_the_next_conduction_band_eV": 0.32, "hole_mass_mₑ": 3.8, "hole_masses_by_direction_mₑ": {"in the ab plane": 2.6, "along c": 28}, "hole_density_of_states_mass_mₑ": 11, "effective_density_of_valence_states_at_300_K_per_cm3": 9.7e+20, "valence_top_at": "A", "distance_to_the_next_valence_band_eV": 0.0}, "ground_state": {"method": "r²SCAN", "program": "dft", "energy_above_hull_meV_per_atom": 18, "magnetic_order": "none"}, "notes_on_the_results": {"notes": ["Electrons, whose edge lies at Z: 0.42 mₑ in the ab plane and over 100000 along c, with a harmonic mean of 0.63. Their density-of-states mass, with all bands and valleys, is 1.10 mₑ. At the edge's own wavevector, the next band lies 0.33 eV higher. Among the states within 0.1 eV of the edge, that vertical distance falls to about 0.32 eV.", "Two bands meet at the valence top, to within 5 meV.", "HSE06 puts the valence top at X, so the holes' masses may differ from these."]}, "run_times": {"this_property": ["r²SCAN single point with band energies, 3 runs (16 atoms, 36 k-points): from 10 s (bands at 2 k-points) to 26 s (bands at 40 k-points) on 4 vCPUs, summing to 52 s.", "r²SCAN single point with band energies, 4 runs (16 atoms, 36 k-points): from 33 s (bands at 207 k-points) to 64 s (bands at 320 k-points) on 16 vCPUs (Intel Xeon), summing to 3.2 min.", "BoltzTraP2, band interpolation and Boltzmann transport (16 atoms, 8 bands, 499 irreducible k-points): 14 s on 4 vCPUs (AMD EPYC).", "Together these used 56 vCPU-minutes."]}}